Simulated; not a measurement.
{"formula": "La6NiSb2", "space_group": "P-62m", "property": "magnetic moments under pressure", "method": {"name": "r²SCAN+rVV10, from cells of slightly less and more volume with the shape and atoms relaxed, at 0 K", "program": "dft", "known_error": "In our tests of r²SCAN on three strongly magnetic metals, the net moment's fall with pressure was within 12% of the measured one in two of them, but three times too small in YFe₂, and in 29 crystals whose d ln m/d ln V was 1 or more, another meta-GGA found no magnetic order in half, and typically differed by a factor of two in the rest."}, "notes": ["The values leave out spin–orbit coupling.", "The remaining notes are on the crystal's structure and ground state.", "r²SCAN+rVV10 can give a metal moments that are too large, or that the real one lacks, and can choose the wrong order."], "caution": "The crystal's structure or ground state is in some doubt; see the notes after the results.", "values": {"log_moment_slope_with_log_volume": 4.28, "hydrostatic_bulk_modulus_GPa": 46.0}, "structure": {"cell": {"a": 8.695, "c": 4.217}, "sites": [["La", "3f", 0.4169, 0, 0], ["La", "3g", 0.7658, 0, 0.5], ["Ni", "1a", 0, 0, 0], ["Sb", "2d", "1/3", "2/3", 0.5]], "relaxed_in": "r²SCAN+rVV10", "starting_structure": "a calculated one from the Alexandria database"}, "ground_state": {"method": "r²SCAN+rVV10", "program": "dft", "energy_above_hull_meV_per_atom": 38, "magnetic_order": "ferrimagnetic", "kind_of_order_is_decided_in_this_method": false}, "notes_on_the_results": {"notes": ["With 2% less and more volume (steps of 0.02 in ln V), and the shape and atoms relaxed, in the same magnetic order, the pressure changes by +0.94 and −0.89 GPa, which is a bulk modulus of 46.0 GPa. Each 1% of volume changes a by 0.28% and c by 0.43%.", "The integral of the spin density's size, which is 0.34 μB per atom, changes by −9.42% when squeezed and by +7.70% when stretched, so d ln m/d ln V is 4.28. The net moment changes by −0.089 and +0.083 μB per formula unit.", "The remaining notes are on the crystal's structure and ground state.", "The magnetic order is undecided, since the lowest states are too close to rank with confidence.", "In its magnetic order, a distortion strains the crystal by up to 0.4% and shifts atoms by up to 0.03 Å, which is averaged out in the structure that is given."]}, "run_times": {"this_property": ["r²SCAN+rVV10 relaxation in a fixed cell, 8 runs (9 atoms, 360 k-points, spin-polarised): from 1.9 min (3 steps) to 7.2 min (4 steps) on 16 vCPUs, summing to 27 min."]}}